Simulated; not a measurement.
{"formula": "RhO(OH)", "space_group": "Pmn2_1", "property": "relaxed structure and formation energy", "method": {"name": "r²SCAN", "program": "dft", "known_error": "On oxides and halides in our tests, it missed measured formation enthalpies by 0.07 eV per atom and volumes by 1% on average. Its competing phases and elements may have used any of our builds. Put on one zero, their energies agreed within 0.13 meV per atom in nine of ten, but about one magnetic run in fifty ended in another state."}, "notes": ["A learned potential took the relaxation's first steps, and DFT finished it. No distortion of lower symmetry was looked for, except any that an order of spins or orbitals brings, so the crystal may be unstable against one.", "The hull is built from a list of measured and predicted phases of these elements, in the same method. Most of those were relaxed by a learned potential and then loosely by DFT, which in a few left the potential's cell as it was.", "In our tests the cohesive energies of 22 transition metals missed by 0.4 eV per atom on average, and a compound carries its elements' errors in proportion.", "The formation energy leaves out zero-point energy, which matters with so much hydrogen.", "A label such as O1 counts that element's sites, in the structure's order.", "The formation energy is relative to fcc Rh, O₂ molecules and H₂ molecules.", "In our tests on compounds of Rh, Ir, Pd, Pt or Au with oxygen or a halogen, the gap in r²SCAN was typically 30 to 50% narrower than HSE06's, which may itself be too wide."], "values": {"formation_energy_eV_per_atom": -1.019, "energy_above_hull_meV_per_atom": 0, "cohesive_energy_eV_per_atom": 4.38, "band_gap_eV": 1.36, "gap_is_direct": false, "least_direct_gap_eV": 1.69, "density_g_per_cm3": 6.85, "volume_Å3_per_atom": 8.23, "magnetic_order": "none", "dimensions_of_bonding": 3, "is_polar": true, "nearest_neighbours_Å": {"O–H": 1.07, "Rh–O": 2.03}, "neighbours": {"Rh": "6 O (3 at 2.03 and 3 at 2.06 Å) [RhO₆ octahedron, angles 82 to 99°]", "O1": "1 H at 1.37 Å and 3 Rh at 2.03 Å", "O2": "1 H at 1.07 Å and 3 Rh at 2.06 Å", "H": "2 O at 1.07 and 1.37 Å (177° apart)"}, "shortest_distances_of_other_pairs_Å": {"Rh–Rh": 3.09}, "lowest_mixture_of_other_formulas": [{"formula": "Rh(OH)3", "space_group": "P2_12_12_1", "share_of_atoms": 0.583, "formation_energy_eV_per_atom": -1.027, "structure_is_by_analogy": true}, {"formula": "Rh2O3", "space_group": "Pbcn", "share_of_atoms": 0.417, "formation_energy_eV_per_atom": -0.894, "structure_is_from": "the Materials Project"}], "energy_above_that_mixture_meV_per_atom": -48}, "structure": {"cell": {"a": 3.094, "b": 4.312, "c": 4.937}, "sites": [["Rh", "2a", 0, 0.2424, 0], ["O", "2a", 0, 0.0178, 0.362], ["O", "2a", 0, 0.4853, 0.6405], ["H", "2a", 0, 0.2848, 0.5143]], "relaxed_in": "r²SCAN", "before_relaxation": {"source": "a calculated one from the Open Quantum Materials Database", "space_group": "Pmn2_1", "cell": {"a": 3.102, "b": 4.3, "c": 4.943}, "sites": [["Rh", "2a", 0, 0.2484, 0], ["O", "2a", 0, 0.0209, 0.3644], ["O", "2a", 0, 0.4806, 0.6368], ["H", "2a", 0, 0.257, 0.5035]]}}, "notes_on_the_results": {"notes": ["Through its 6 O, Rh shares edges with 2 Rh, and corners with 8 Rh (Rh–O–Rh 124 to 125°).", "Another structure of this formula, one built by analogy with a form of CoO₂H, in space group R-3m, lies 50 meV per atom above the crystal.", "The relaxed crystal is itself among the listed phases, one from our own calculations.", "No moments survive from a start with parallel spins.", "The band gap is indirect, from a point near k = (0.4, 0, 0.25) to a point near k = (0, 0, 0.17). The least direct gap lies at a point near k = (0.42, 0.1, 0.34). Here k is in the reciprocal axes of the conventional cell."]}, "run_times": {"relaxation_and_ground_state": ["The learned potential PET-MAD, first guess at the structure, which DFT may not use (8 atoms): 12 s on 4 vCPUs (Intel Xeon).", "r²SCAN single point, 2 runs (8 atoms): 10 s (144 k-points, spin-polarised) and 11 s (560 k-points) on 4 vCPUs (Intel Xeon).", "r²SCAN relaxation (8 atoms, 144 k-points, 7 steps): 13 s on 4 vCPUs (Intel Xeon).", "r²SCAN single point with band energies, 3 runs (8 atoms, 144 k-points): from 6 s (bands at 15 k-points) to 10 s (bands at 171 k-points) on 4 vCPUs (Intel Xeon), summing to 24 s.", "Together these used 4.7 vCPU-minutes."]}}